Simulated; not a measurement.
{"formula": "Na2BaCaBr6", "space_group": "R3", "property": "effective masses", "method": {"name": "r²SCAN+rVV10 without spin–orbit coupling or phonons, as the bare bands' conductivity masses, averaged over each edge's carriers at 300 K", "program": "The DFT code and BoltzTraP2 26.3.1", "known_error": "We have no test on bands as narrow as its holes', whose masses depend strongly on the functional, and whose real carriers often hop as small polarons, while in our tests the electrons' masses of 12 semiconductors were 8% off HSE06's."}, "notes": ["A carrier's mass is the harmonic mean over directions.", "The distance to the next band is the least at one k-point, among the states within 0.1 eV of the edge.", "The remaining notes are on the crystal's structure and ground state.", "The gap of a halide in r²SCAN+rVV10 is typically 25 to 35% too narrow, by our tests."], "structure": {"cell": {"a": 7.503, "c": 20.13}, "sites": [["Na", "3a", 0, 0, 0], ["Na", "3a", 0, 0, 0.4902], ["Ba", "3a", 0, 0, 0.2006], ["Ca", "3a", 0, 0, 0.6878], ["Br", "9b", 0.0158, 0.3478, 0.7558], ["Br", "9b", 0.0199, 0.6196, 0.2588]], "relaxed_in": "r²SCAN+rVV10", "starting_structure": "a calculated one from the Alexandria database"}, "values": {"electron_mass_mₑ": 0.38, "electron_masses_by_direction_mₑ": {"in the ab plane": 0.37, "along c": 0.38}, "electron_density_of_states_mass_mₑ": 0.37, "effective_density_of_conduction_states_at_300_K_per_cm3": 5.6e+18, "conduction_bottom_at": "Γ", "distance_to_the_next_conduction_band_eV": 0.88, "hole_mass_mₑ": 6.1, "hole_masses_by_direction_mₑ": {"in the ab plane": 11, "along c": 3.2}, "hole_density_of_states_mass_mₑ": 5.8, "effective_density_of_valence_states_at_300_K_per_cm3": 3.5e+20, "valence_top_at": "Γ", "distance_to_the_next_valence_band_eV": 0.01}, "ground_state": {"method": "r²SCAN+rVV10", "program": "dft", "energy_above_hull_meV_per_atom": 52, "magnetic_order": "none"}, "run_times": {"this_property": ["r²SCAN+rVV10 single point with band energies, 2 runs (10 atoms, 3×3×3 k-mesh): 8 s (bands at 6 k-points) and 17 s (bands at 35 k-points) on 4 vCPUs (Intel Xeon).", "r²SCAN+rVV10 single point with band energies, 4 runs (10 atoms, 3×3×3 k-mesh): from 6 s (bands at 214 k-points) to 28 s (bands at 320 k-points) on 16 vCPUs, summing to 74 s.", "BoltzTraP2, band interpolation and Boltzmann transport (10 atoms, 8 bands, 285 irreducible k-points): 17 s on 4 vCPUs (Intel Xeon).", "Together these used 23 vCPU-minutes."]}}